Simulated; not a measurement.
{"formula": "Ru3Ir7", "space_group": "C2/m", "property": "plasma frequency and Fermi velocity", "method": {"name": "r²SCAN", "program": "The DFT code and BoltzTraP2 26.3.1", "known_error": "In our tests on 28 metals, its plasma frequencies missed the measured ones by 13% in the median and were mostly too high, most of all in the magnets Fe and FeSn, at 1.7 and 2.6 times the measured."}, "caution": "Some of these results are doubtful; see the notes after them.", "values": {"plasma_frequency_eV": null, "rms_fermi_velocity_1e5_m_per_s": null, "resistivity_times_mean_free_path_1e-16_ohm_m2": null}, "structure": {"cell": {"a": 13.795, "b": 3.822, "c": 5.408, "beta": 101.27}, "sites": [["Ru", "2a", 0, 0, 0], ["Ru", "4i", 0.2019, 0, 0.5986], ["Ir", "2c", 0, 0, 0.5], ["Ir", "4i", 0.2002, 0, 0.1019], ["Ir", "4i", 0.3993, 0, 0.6999], ["Ir", "4i", 0.4007, 0, 0.2004]], "relaxed_in": "r²SCAN", "starting_structure": "a calculated one from the Alexandria database"}, "ground_state": {"method": "r²SCAN", "program": "dft", "energy_above_hull_meV_per_atom": 5, "magnetic_order": "none"}, "notes_on_the_results": {"notes": ["The sums over the Fermi surface are at 300 K, without spin–orbit coupling. The plasma frequency is Drude's, unscreened. All electrons are taken to have one mean free path λ, which isn't calculated. Correlations that make electrons heavier are left out. The figures below failed a check, so they are only a guide, and aren't given as values.", "The plasma frequency is 8.75 eV at 2° from c, 8.22 along b and 7.99 at 2° from the normal to the bc plane, with a root mean square of 8.32. The root-mean-square velocity is 6.58 × 10⁵ m/s. On their own k-mesh, these sums have 0.86 states per eV and atom at the Fermi level.", "The resistivity times λ is 4.59 × 10⁻¹⁶ Ω m² at 3° from c, 5.14 along b and 5.56 at 3° from the normal to the bc plane, with a harmonic mean of 5.07.", "These figures aren't quite converged: between the two densest k-meshes that were used, the lowest, the middle and the highest plasma frequency differ by 0.49, 0.55 and 0.34 eV, and their root mean square by 5%.", "These figures fail our check of the slopes at some points, where the interpolated ones are about 8% too shallow."]}, "run_times": {"this_property": ["r²SCAN single point with band energies, 11 runs (10 atoms, 360 k-points): from 36 s (bands at 320 k-points) to 2.1 min (bands at 998 k-points) on 4 vCPUs, summing to 12 min.", "r²SCAN single point with band energies, 2 runs (10 atoms, 360 k-points): 3 s (bands at 576 k-points) and 4 s (bands at 998 k-points) on one H100 GPU.", "r²SCAN single point with band energies, 8 runs (10 atoms, 360 k-points): from 14 s (bands at 320 k-points) to 33 s (bands at 999 k-points) on 16 vCPUs (AMD EPYC), summing to 3.2 min.", "BoltzTraP2, band interpolation and Boltzmann transport, 4 runs (10 atoms): from 7 s (11 bands, 163 irreducible k-points) to 74 s (12 bands, 3,127 irreducible k-points) on 4 vCPUs (AMD EPYC), summing to 1.7 min.", "BoltzTraP2, band interpolation and Boltzmann transport (10 atoms, 12 bands, 8,983 irreducible k-points): 4.0 min on 32 vCPUs (AMD EPYC).", "Together these used 3.9 vCPU-hours and 7 s of an H100."]}}